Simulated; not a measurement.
{"formula": "In2Ru2O7", "space_group": "Fd-3m", "property": "phonon spectrum", "method": {"name": "harmonic phonons by finite displacements in r²SCAN", "program": "Our DFT code for the forces and phonopy 4.13 for the interpolation, with our own scripts for the force constants and sums", "known_error": "In our tests of r²SCAN, 11 of 136 crystals with a measured structure had an imaginary mode, and in 7 crystals whose lowest mode was at 20i to 73i cm⁻¹, VASP's lay within 9 cm⁻¹ of it."}, "notes": ["The force constants are from frozen waves at 4 distinct wavevectors, on a superlattice that is at least 14 Å across. The softest waves were calculated again with more k-points.", "Its magnetic state has less symmetry than its space group, as has any distortion that comes with it, which can split modes, and where it makes two kinds of one named point, the softer is listed.", "The zone's boundary is listed only where a wave doubles the cell.", "The dispersion's lines are in the reciprocal axes of the conventional cell, and run from Γ up to the wave that doubles the primitive cell. A point with * is interpolated, which is least sure for the lowest branches, and can make a real mode imaginary. The moments make some equivalent directions unlike. Each line is only one of those, and its indices don't say which. Without the LO–TO splitting, its longitudinal modes may be too low at ζ = 0, and any interpolated point is less sure.", "A negative frequency is an imaginary one.", "The remaining notes are on the crystal's structure and ground state.", "r²SCAN can choose the wrong magnetic order, or give one to a crystal that really has none."], "caution": "Some of these results are doubtful; see the notes after them.", "structure": {"origin_choice": 2, "cell": {"a": 9.99}, "sites": [["In", "16c", 0, 0, 0], ["Ru", "16d", 0.5, 0.5, 0.5], ["O", "8a", 0.125, 0.125, 0.125], ["O", "48f", 0.412, 0.125, 0.125]], "relaxed_in": "r²SCAN", "starting_structure": "a calculated one from the Alexandria database"}, "values": {"has_imaginary_modes": true, "most_imaginary_frequency_cm-1": -39, "most_imaginary_at": "X", "highest_frequency_cm-1": 759, "optical_frequencies_at_gamma_cm-1": [76, 79, 79, 94, 96, 113, 113, 115, 141, 141, 147, 157, 162, 162, 188, 188, 197, 212, 212, 219, 221, 222, 243, 273, 273, 279, 283, 283, 296, 299, 311, 326, 333, 333, 339, 339, 343, 347, 412, 412, 418, 422, 467, 482, 498, 498, 502, 502, 502, 508, 513, 599, 599, 611, 611, 619, 621, 677, 677, 681, 743, 743, 748], "frequencies_at_zone_boundary_cm-1": {"X": [-39, -39, 86, 86, 86, 86, 88, 88, 115, 115, 128, 128, 158, 158, 162, 162, 188, 188, 193, 193, 199, 199, 201, 201, 232, 232, 244, 244, 270, 270, 271, 271, 292, 292, 341, 341, 364, 364, 371, 371, 382, 382, 421, 421, 422, 422, 462, 462, 484, 484, 509, 509, 542, 542, 553, 553, 626, 626, 637, 637, 659, 659, 706, 706, 757, 757], "L": [73, 74, 80, 83, 86, 94, 105, 111, 116, 126, 126, 130, 130, 132, 141, 153, 163, 163, 181, 197, 197, 208, 231, 238, 238, 242, 245, 247, 257, 263, 285, 293, 305, 313, 313, 320, 363, 364, 368, 370, 381, 384, 424, 424, 434, 436, 447, 474, 488, 493, 503, 517, 526, 530, 573, 579, 614, 635, 636, 652, 659, 663, 678, 743, 750, 753]}, "dispersion_cm-1": {"(ζ, 0, 0)": {"ζ = 0": [0, 0, 0, 76, 79, 79, 93, 96, 113, 113, 115, 141, 141, 147, 157, 162, 162, 188, 188, 197, 212, 212, 219, 221, 222, 243, 273, 273, 279, 283, 283, 296, 299, 311, 326, 333, 333, 339, 339, 343, 347, 412, 412, 418, 422, 467, 482, 498, 498, 502, 502, 502, 508, 513, 599, 599, 611, 611, 619, 621, 677, 677, 681, 743, 743, 748], "ζ = 1/2*": [46, 46, 81, 83, 83, 88, 98, 98, 101, 111, 126, 126, 140, 140, 147, 164, 178, 178, 179, 192, 211, 220, 222, 225, 225, 226, 266, 266, 269, 273, 278, 291, 291, 291, 330, 330, 345, 345, 354, 368, 380, 401, 401, 417, 424, 455, 466, 488, 488, 497, 508, 508, 509, 539, 572, 572, 622, 622, 625, 648, 663, 666, 666, 738, 752, 752], "ζ = 1": [-39, -39, 86, 86, 86, 86, 88, 88, 115, 115, 128, 128, 158, 158, 162, 162, 188, 188, 193, 193, 199, 199, 201, 201, 232, 232, 244, 244, 270, 270, 271, 271, 292, 292, 341, 341, 364, 364, 371, 371, 382, 382, 421, 421, 422, 422, 462, 462, 484, 484, 509, 509, 542, 542, 553, 553, 626, 626, 637, 637, 659, 659, 706, 706, 757, 757]}, "(ζ, ζ, 0)": {"ζ = 0": [0, 0, 0, 76, 79, 79, 93, 96, 113, 113, 115, 141, 141, 147, 157, 162, 162, 188, 188, 197, 212, 212, 219, 221, 222, 243, 273, 273, 279, 283, 283, 296, 299, 311, 326, 333, 333, 339, 339, 343, 347, 412, 412, 418, 422, 467, 482, 498, 498, 502, 502, 502, 508, 513, 599, 599, 611, 611, 619, 621, 677, 677, 681, 743, 743, 748], "ζ = 1/2*": [66, 66, 75, 80, 86, 87, 93, 105, 115, 119, 129, 135, 136, 137, 137, 153, 169, 174, 185, 197, 201, 212, 224, 228, 230, 239, 249, 253, 266, 275, 283, 289, 296, 303, 317, 341, 346, 356, 366, 380, 380, 392, 408, 427, 434, 437, 449, 474, 489, 492, 500, 522, 526, 529, 570, 573, 620, 631, 634, 644, 660, 670, 673, 738, 753, 753], "ζ = 1": [-32, -32, 76, 76, 89, 89, 90, 90, 120, 120, 126, 126, 159, 159, 161, 161, 182, 182, 190, 190, 192, 192, 194, 194, 228, 228, 256, 256, 278, 278, 286, 286, 297, 297, 344, 344, 367, 367, 368, 368, 381, 381, 415, 415, 434, 434, 449, 449, 489, 489, 514, 514, 530, 530, 563, 563, 634, 634, 634, 634, 667, 667, 703, 703, 759, 759]}, "(ζ, ζ, ζ)": {"ζ = 0": [0, 0, 0, 76, 79, 79, 93, 96, 113, 113, 115, 141, 141, 147, 157, 162, 162, 188, 188, 197, 212, 212, 219, 221, 222, 243, 273, 273, 279, 283, 283, 296, 299, 311, 326, 333, 333, 339, 339, 343, 347, 412, 412, 418, 422, 467, 482, 498, 498, 502, 502, 502, 508, 513, 599, 599, 611, 611, 619, 621, 677, 677, 681, 743, 743, 748], "ζ = 1/4*": [49, 50, 76, 82, 83, 89, 94, 99, 117, 119, 133, 134, 136, 137, 142, 143, 157, 177, 182, 207, 208, 216, 220, 227, 229, 234, 261, 264, 271, 283, 288, 292, 300, 305, 323, 323, 345, 346, 355, 359, 363, 403, 414, 422, 427, 455, 468, 485, 492, 495, 503, 512, 517, 523, 583, 588, 613, 625, 628, 637, 666, 668, 678, 745, 747, 750], "ζ = 1/2": [73, 74, 80, 83, 86, 94, 105, 111, 116, 126, 126, 130, 130, 132, 141, 153, 163, 163, 181, 197, 197, 208, 231, 238, 238, 242, 245, 247, 257, 263, 285, 293, 305, 313, 313, 320, 363, 364, 368, 370, 381, 384, 424, 424, 434, 436, 447, 474, 488, 493, 503, 517, 526, 530, 573, 579, 614, 635, 636, 652, 659, 663, 678, 743, 750, 753]}}, "density_of_states": {"bin_width_cm-1": 40, "percent_of_modes": [0, 5, 10, 9, 8, 8, 6, 6, 5, 6, 6, 3, 7, 3, 3, 5, 5, 1, 4], "percent_imaginary": 0.1}, "mean_frequency_cm-1": null, "zero_point_energy_meV_per_atom": null, "vibrational_entropy_J_per_K_mol_atoms": null, "isochoric_heat_capacity_J_per_K_mol_atoms": null}, "ground_state": {"method": "r²SCAN", "program": "our DFT code", "energy_above_hull_meV_per_atom": 49, "magnetic_order": "antiferromagnetic", "kind_of_order_is_decided_in_this_method": false}, "notes_on_the_results": {"notes": ["With so small a gap the electrons are smeared by 0.15 eV, as a metal's are, which can put some of them across it.", "The band gap in r²SCAN is too small for Born charges, so the LO–TO splitting is left out near Γ, and the top of each band of modes may be too low. So may the highest frequency, and any gap between the bands may be too wide or not be real.", "There are imaginary modes at 2 of the 4 wavevectors that were calculated. The lowest calculated mode is 39i cm⁻¹ at X. It has 71% of its kinetic energy on O and 22% on Ru. O moves furthest. So the crystal would distort at 0 K, unless zero-point motion prevents it. Heat can make such a structure stable, which harmonic phonons can't show.", "The sums over the modes don't count as values, since they need every mode to be real. With every imaginary mode taken as a real one of the same size, the sums over the zone give a mean frequency of 340 cm⁻¹, a zero-point energy of 63.3 meV per atom, and at 298 K an entropy of 21.1 and a heat capacity of 19.4 J/(K·mol of atoms). The lowest gap in the spectrum runs from 545 to 553 cm⁻¹.", "The forces are those of its calculated antiferromagnetic order at 0 K.", "The remaining notes are on the crystal's structure and ground state.", "The magnetic order is undecided, since the states that were compared may fill their orbitals differently.", "In its magnetic order, a distortion shifts atoms by up to 0.02 Å, which is averaged out in the structure that is given.", "Without a U, the gap in r²SCAN of a compound with moments on an open d shell can be several times too narrow.", "The ground state leaves out spin–orbit coupling, which is strong on Ru, and can change or remove the moments, and with them the order and any gap."]}, "run_times": {"this_property": ["Our DFT code, r²SCAN single point, 65 runs (spin-polarised): from 25 s (22 atoms, 6×6×6 k-mesh) to 8.1 min (44 atoms, 256 k-points) on 16 vCPUs (AMD EPYC), summing to 4.0 h.", "phonopy, phonon spectrum and thermal properties from given force constants (22 atoms): 3 s on 4 vCPUs (AMD EPYC).", "phonopy, phonon density of states from given force constants (22 atoms): 2 s on 4 vCPUs (AMD EPYC).", "phonopy, phonon dispersion from given force constants (22 atoms): 2 s on 4 vCPUs (AMD EPYC).", "Together these used 64 vCPU-hours."]}}